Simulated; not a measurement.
{"formula": "Hf2Ga", "space_group": "I4/mcm", "property": "surface energy and work function", "of": {"face": "(1 0 0)", "termination": "half a plane of Ga, with Hf at 1.03 Å beneath it as cut"}, "method": {"name": "r²SCAN on a slab", "program": "dft", "known_error": "In our r²SCAN tests, work functions were 0.2 eV too low on average and up to 0.7 (37 faces of 16 crystals), and five elements' mean surface energies within 21% of measurement; compounds' are untested."}, "notes": ["The surface stress is rough: in our test on one face of a metal, it went from 0.8 to 1.9 N/m with the mesh and the thickness.", "The cut leaves half of one plane on each side, and a face that ends in a whole plane can have very different values.", "The cut breaks 28.4 Hf–Hf (2.91 to 3.58 Å) and 22.7 Hf–Ga (2.85 Å) bonds per nm², for the two new faces together.", "The slab is bare and stoichiometric. A learned potential (PET-OMat) chose its cut and starting positions, from which r²SCAN relaxed it. A reconstruction may have been missed, and no other thickness was tried.", "The values leave out spin–orbit coupling."], "structure": {"cell": {"a": 6.682, "c": 5.263}, "sites": [["Hf", "8h", 0.1541, 0.6541, 0], ["Ga", "4a", 0, 0, 0.25]], "relaxed_in": "r²SCAN", "starting_structure": "a measured one from the Crystallography Open Database", "slab": {"atoms": 60, "thickness_A": 16.7, "surface_cell": {"a": 5.26, "b": 13.36, "gamma": 90.0}}}, "values": {"surface_energy_J_per_m2": 2.3, "work_function_eV": 4.15, "tensile_surface_stress_averaged_over_directions_N_per_m": 2.6, "outer_atoms_move_out_from_slab_middle_A": {"Ga": 0.04}}, "ground_state": {"method": "r²SCAN", "program": "dft", "energy_above_hull_meV_per_atom": 0, "magnetic_order": "none"}, "notes_on_the_results": {"notes": ["Another cut of this face gives 2.28 J/m²."]}, "run_times": {"this_property": ["The learned potential PET-OMat, first guess at the structure, which DFT may not use (6 atoms): 10 s on 4 vCPUs (Intel Xeon).", "The learned potential PET-OMat, screening and relaxations of candidate slabs, 3 runs (at most 112 atoms): from 34 s (1 face) to 3.6 min (13 faces) on 16 vCPUs, summing to 4.7 min.", "r²SCAN relaxation in a fixed cell (24 atoms, 49 k-points, cell with vacuum, 6 steps): 81 s on 16 vCPUs (AMD EPYC).", "r²SCAN relaxation in a fixed cell (18 atoms, 49 k-points, cell with vacuum, 5 steps): 2.6 min on 4 vCPUs (Intel Xeon Platinum 8375C).", "r²SCAN single point, 4 runs: from 70 s (6 atoms, 1,600 k-points) to 2.7 min (18 atoms, 121 k-points, cell with vacuum) on 4 vCPUs, summing to 8.1 min.", "r²SCAN relaxation in a fixed cell, 2 runs (cell with vacuum): 44 s (30 atoms, 42 k-points, 5 steps) and 3.7 min (60 atoms, 21 k-points, 7 steps) on 16 vCPUs (Intel Xeon).", "r²SCAN single point, 3 runs: from 82 s (30 atoms, 99 k-points, cell with vacuum) to 7.6 min (60 atoms, 55 k-points, cell with vacuum) on 16 vCPUs (Intel Xeon), summing to 10 min.", "r²SCAN single point (6 atoms, 1,980 k-points): 2.6 min on 4 vCPUs (Intel Xeon).", "Together these used 6.5 vCPU-hours.", "These runs were for 4 cuts of its faces together."]}}